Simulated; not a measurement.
{"formula": "Sr3Ce2ThP6", "space_group": "C2/m", "property": "refractive index and optical absorption", "method": {"name": "r²SCAN+rVV10 by independent particles, moved to HSE06's gap, without excitons, local fields, phonons or spin–orbit coupling", "program": "dft", "known_error": "In our tests on 54 crystals with direct gaps over 1.2 eV, it missed the refractive index measured below the gap by 3% on average, while Abbe numbers were about a quarter too high, and absorption near the edge was often only half the measured."}, "notes": ["r²SCAN+rVV10 misplaces the f levels of Ce, so the transitions from or to them are unreliable.", "The onsets share the error of HSE06's gap. In our three tests on gaps that end in an empty f level, HSE06 without spin–orbit coupling lay 0 to 1.1 eV above the measured optical gap.", "The remaining notes are on the crystal's structure and ground state.", "r²SCAN leaves the 4f electron of trivalent Ce at the Fermi level, which can make an insulator a metal. A partly filled 4f shell has several states in r²SCAN, and a calculation can end in one that is up to 0.1 eV per atom above the lowest."], "caution": "Some of these results are doubtful; see the notes after them.", "values": {"refractive_index_at_long_wavelengths": 3.38, "electronic_permittivity": 11.4, "refractive_index_at_589_nm": 3.4, "refractive_index_at_589_nm_by_polarisation": {"at 4° from a": 3.57, "along b": 3.7, "nearly perpendicular to the ab plane": 2.97}, "birefringence_at_long_wavelengths": 0.364, "birefringence_at_589_nm": 0.726, "abbe_number": null, "onset_of_direct_absorption_at_1_per_μm_eV": 1.48, "onset_above_band_gap_eV": 0.39, "onset_of_direct_absorption_at_10_per_μm_eV": 1.58, "direct_absorption_at_589_nm_per_μm": 52, "efficiency_of_an_ideal_solar_cell_0.5_μm_thick_by_direct_absorption_percent": 22.1}, "structure": {"cell": {"a": 7.312, "b": 12.665, "c": 7.364, "beta": 109.33}, "sites": [["Sr", "2a", 0, 0, 0], ["Sr", "4g", 0, 0.3336, 0], ["Ce", "4h", 0, 0.1667, 0.5], ["Th", "2d", 0, 0.5, 0.5], ["P", "4i", 0.2365, 0, 0.7211], ["P", "8j", 0.2422, 0.3314, 0.7208]], "relaxed_in": "r²SCAN+rVV10", "starting_structure": "a calculated one from the Alexandria database"}, "ground_state": {"method": "r²SCAN+rVV10", "program": "dft", "energy_above_hull_meV_per_atom": 1, "magnetic_order": "none"}, "notes_on_the_results": {"notes": ["Every transition is moved up by 0.48 eV, which makes the least direct gap 1.36 eV, as in HSE06. The band gap in HSE06 is 1.09 eV, and without phonons nothing is absorbed between the two.", "The transition across r²SCAN+rVV10's least direct gap, at Γ, is forbidden or nearly so: its Kane energy 2|p|²/m is under 0.01 eV. The first transition at that point whose mean Kane energy is 1 eV or more lies 1.76 eV higher.", "The polarisations' onsets lie close together: their spread, from where one reaches 1 per μm to where all do, is 0.01 eV.", "Up to 8 eV, the mean ε₂, smoothed by 0.1 eV, has peaks of 15 at 2.0 eV and 9.3 at 6.4 eV.", "Light of 589 nm lies above the direct gap, so the index there is the real part of a complex one, which we haven't tested and which can change fast with the wavelength. The mean index doesn't rise from 656 nm to 486, where it is 4.02 and 2.92, so it has no Abbe number.", "Sunlight (AM1.5G) offers 44.3 mA/cm² above the band gap of 1.09 eV, of which a film 500 nm thick on a mirror, with no reflection at its front, absorbs 30.3 by direct transitions. With only the radiative loss of a perfect absorber with that gap, a film's efficiency would be 22.1%.", "Spin–orbit coupling, which is left out, narrows the least direct gap by 0.10 eV, and may move the onsets by as much.", "The remaining notes are on the crystal's structure and ground state.", "At its size, the gap in r²SCAN+rVV10 is typically 20 to 40% too narrow, by our tests, and can be under half the real one.", "Its Ce comes out tetravalent, with no moment, which is doubtful in a compound without N, O, F or Cl: in our tests Ce was trivalent in all 30 such compounds that had a gap and a measured structure, though most of their formulas ask for that. So the real crystal, if it exists, may have moments on Ce, and then a narrower gap or none, whatever the method's usual error."]}, "run_times": {"this_property": ["HSE06 single point with band energies (12 atoms, 60 k-points, bands at 7 k-points): 9.0 min on 16 vCPUs (Intel Xeon).", "r²SCAN+rVV10 single point with independent-particle optics (12 atoms, 96 k-points, 48-point k-mesh for the optics, 157 bands, k·p interpolation between the k-points): 3.4 min on 4 vCPUs (Intel Xeon).", "r²SCAN+rVV10 single point with independent-particle optics (12 atoms, 96 k-points, 1 k-point for the optics, 70 empty bands): 39 s on 16 vCPUs (Intel Xeon).", "Together these used 2.8 vCPU-hours."]}}